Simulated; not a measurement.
{"formula": "CeAu2In4", "space_group": "Pnma", "property": "electric field gradients and quadrupole couplings", "method": {"name": "r²SCAN", "program": "dft", "known_error": "These runs use the DFT code's usual PAW data, as the ground state did."}, "notes": ["The gradients are for atoms at rest. Vzz is the tensor's principal value of largest size. A coupling is the size of eQVzz/h, for the isotope's tabulated quadrupole moment Q (Stone, IAEA, INDC(NDS)-0833, 2021). A site's number counts its element's sites in the structure's order.", "Spin–orbit coupling is left out, which can move the gradients at and beside Ce, Au and In. In our tests it moved some heavy elements' by next to nothing, and Bi's in Bi₂Se₃ by over half.", "The gradients are those of the magnetic state, whose order, uneven filling of the orbitals or slight distortion can give a site a gradient or an asymmetry that the structure's symmetry forbids. Where it makes a site's atoms differ, the largest is given. An NQR line leaves out the hyperfine field of that order, which would split it.", "The remaining notes are on the crystal's structure and ground state.", "r²SCAN leaves the 4f electron of trivalent Ce at the Fermi level, which can make an insulator a metal. A partly filled 4f shell has several states in r²SCAN, and a calculation can end in one that is up to 0.1 eV per atom above the lowest.", "r²SCAN can give a metal moments that are too large, or that the real one lacks, and can choose the wrong order."], "caution": "Some of these results are doubtful; see the notes after them.", "structure": {"cell": {"a": 18.519, "b": 4.698, "c": 7.47}, "sites": [["Ce", "4c", 0.1406, 0.25, 0.0241], ["Au", "4c", 0.2164, 0.25, 0.5345], ["Au", "4c", 0.4629, 0.25, 0.742], ["In", "4c", 0.0657, 0.25, 0.4817], ["In", "4c", 0.3104, 0.25, 0.2352], ["In", "4c", 0.3155, 0.25, 0.8265], ["In", "4c", 0.4645, 0.25, 0.357]], "relaxed_in": "r²SCAN", "starting_structure": "a measured one from the Crystallography Open Database"}, "values": {"sites": {"Ce": {"Vzz_1e21_V_per_m2": null}, "Au1": {"Vzz_1e21_V_per_m2": 4.06, "asymmetry": 0.18, "Vzz_axis": "towards a neighbouring In", "isotope": "197Au", "quadrupole_coupling_size_MHz": 53.7, "highest_NQR_line_MHz": 27.0}, "Au2": {"Vzz_1e21_V_per_m2": -5.13, "asymmetry": 0.96, "isotope": "197Au", "quadrupole_coupling_size_MHz": 67.9, "highest_NQR_line_MHz": 38.8}, "In1": {"Vzz_1e21_V_per_m2": -9.43, "asymmetry": 0.7, "isotope": "115In", "quadrupole_coupling_size_MHz": 176, "highest_NQR_line_MHz": 28.2}, "In2": {"Vzz_1e21_V_per_m2": 6.44, "asymmetry": 0.89, "isotope": "115In", "quadrupole_coupling_size_MHz": 120, "highest_NQR_line_MHz": 18.7}, "In3": {"Vzz_1e21_V_per_m2": -6.68, "asymmetry": 0.29, "isotope": "115In", "quadrupole_coupling_size_MHz": 125, "highest_NQR_line_MHz": 20.6}, "In4": {"Vzz_1e21_V_per_m2": 9.48, "asymmetry": 0.37, "isotope": "115In", "quadrupole_coupling_size_MHz": 177, "highest_NQR_line_MHz": 29.2}}}, "ground_state": {"method": "r²SCAN", "program": "dft", "energy_above_hull_meV_per_atom": 0, "magnetic_order": "ferrimagnetic", "kind_of_order_is_decided_in_this_method": false}, "notes_on_the_results": {"notes": ["In 10²¹ V/m², Vzz comes out as +7.02 (asymmetry 0.28) at Ce. That isn't given as a value, since the f shell may be partly filled, and this calculation can't be relied on for which of its orbitals are filled.", "At Au2, a coarser mesh of k-points changes the gradient by 6%.", "The gradient at Au1 and Au2 is less sure than the known error says. Those of linear gold(I) were 11 to 38% too small, and those of square-planar gold(III) up to 1.9 mm/s off, most of all where the measured one is near zero.", "At In1, In2, In3 and In4, a coarser mesh of k-points may change the gradient by up to a quarter, or by 0.04 × 10²¹ V/m² where it is small.", "Where the asymmetry is near 1, Vzz's sign and axis say little.", "The remaining notes are on the crystal's structure and ground state.", "The magnetic order is undecided, since the lowest states are too close to rank with confidence."]}, "run_times": {"this_property": ["r²SCAN single point with electric field gradients (28 atoms, 160 k-points, spin-polarised): 8.2 min on 16 vCPUs (Intel Xeon).", "r²SCAN single point with electric field gradients on a coarser k-mesh as a check, 3 runs (28 atoms, 100 k-points, spin-polarised): 5.3 to 7.0 min each on 16 vCPUs (Intel Xeon), summing to 18 min.", "r²SCAN search for the lowest filling of the orbitals with electric field gradients on a coarser k-mesh as a check (28 atoms, 100 k-points, spin-polarised): 59 min on 16 vCPUs (Intel Xeon).", "Together these used 23 vCPU-hours."]}}